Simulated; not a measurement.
{"formula": "CaRuO3", "space_group": "R-3", "property": "altermagnetism and spin splitting", "method": {"name": "r²SCAN", "program": "dft", "known_error": "Its classing of a given order agreed with a second analysis for all 137 antiferromagnets in our tests, so it is as sure as the calculated order and structure."}, "notes": ["These values belong to the calculated collinear order, which may well not be the real one, and another order would have others.", "The remaining notes are on the crystal's structure and ground state.", "r²SCAN can choose the wrong magnetic order, or give one to a crystal that really has none."], "caution": "The crystal's structure or ground state is in some doubt; see the notes after the results.", "structure": {"cell": {"a": 5.417, "c": 14.753}, "sites": [["Ca", "6c", 0, 0, 0.1364], ["Ru", "6c", 0, 0, 0.3383], ["O", "18f", 0.013, 0.3907, 0.9262]], "relaxed_in": "r²SCAN", "starting_structure": "a calculated one from the Open Quantum Materials Database"}, "values": {"is_altermagnet": false, "largest_spin_moment_within_a_sphere_μB": 1.08}, "ground_state": {"method": "r²SCAN", "program": "dft", "energy_above_hull_meV_per_atom": 89, "magnetic_order": "antiferromagnetic", "kind_of_order_is_decided_in_this_method": false}, "notes_on_the_results": {"notes": ["In the calculated order, spins are opposed in all of the Ru–Ru pairs at 3.13 Å. The real crystal's pattern can be another.", "It isn't an altermagnet, since an inversion takes one spin's atoms to the other's, which makes the two spins' bands the same at every k-point. None of the orders that were searched is one.", "The remaining notes are on the crystal's structure and ground state.", "The crystal lies 89 meV per atom above another structure of this formula, a measured one (COD 1533864) in space group Pnma.", "The magnetic order is undecided, since the states that were compared may fill their orbitals differently.", "Without a U, the gap in r²SCAN of a compound with moments on an open d shell can be several times too narrow.", "The ground state leaves out spin–orbit coupling, which is strong on Ru, and can change or remove the moments, and with them the order and any gap."]}}